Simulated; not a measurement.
{"formula": "V4Au2CN", "space_group": "P-3m1", "property": "relaxed structure and formation energy", "method": {"name": "r²SCAN", "program": "our DFT code", "known_error": "On magnetic metals in our tests, it missed measured formation enthalpies by 0.08 eV per atom and volumes by 2% on average. Its competing phases and elements may have used any of our builds. Put on one zero, their energies agreed within 0.13 meV per atom in nine of ten, but about one magnetic run in fifty ended in another state."}, "notes": ["A learned potential took the relaxation's first steps, and DFT finished it. No distortion of lower symmetry was looked for, except any that an order of spins or orbitals brings, so the crystal may be unstable against one.", "The values with spin–orbit coupling rest on a further run, with no atom moved and the spins started along c. All the others leave it out. In our tests on six compounds, our DFT code and VASP differed by 0.01 eV per atom on average in the coupling's effect on the formation energy.", "The hull is built from a list of measured and predicted phases of these elements, in the same method. Most of those were relaxed by a learned potential and then loosely by DFT, which in a few left the potential's cell as it was.", "In our tests the cohesive energies of 22 transition metals missed by 0.4 eV per atom on average, and a compound carries its elements' errors in proportion.", "The states at the Fermi level are averaged over about 0.1 eV.", "A label such as V1 counts that element's sites, in the structure's order.", "The formation energy is relative to bcc V, fcc Au, graphite and N₂ molecules.", "Our list of phases has no other structure of this formula, so none was compared."], "caution": "Some of these results are doubtful; see the notes after them.", "values": {"formation_energy_eV_per_atom": -0.595, "energy_above_hull_meV_per_atom": 49, "cohesive_energy_eV_per_atom": 5.34, "band_gap_eV": 0.0, "states_at_fermi_level_per_eV_per_atom": 0.59, "unenhanced_sommerfeld_coefficient_mJ_per_K2_per_mol_of_atoms": 1.39, "density_g_per_cm3": 10.49, "volume_Å3_per_atom": 12.34, "magnetic_order": "antiferromagnetic", "kind_of_order_is_decided_in_this_method": true, "net_moment_μB_per_formula_unit": 0.0, "formation_energy_with_spin_orbit_eV_per_atom": -0.611, "band_gap_with_spin_orbit_eV": 0.0, "states_at_fermi_level_with_spin_orbit_per_eV_per_atom": 0.57, "dimensions_of_bonding": 3, "is_polar": false, "nearest_neighbours_Å": {"V–N": 1.99, "V–C": 2.0, "V–Au": 2.81}, "neighbours": {"V1": "3 C at 2.00 Å, 9 V (3 at 2.72 and 6 at 2.94 Å) and 3 Au at 2.81 Å", "V2": "3 N at 1.99 Å, 9 V (3 at 2.68 and 6 at 2.94 Å) and 3 Au at 2.82 Å", "Au": "6 V (3 at 2.81 and 3 at 2.82 Å) and 6 Au at 2.94 Å [anticuboctahedron]", "C": "6 V at 2.00 Å [CV₆ octahedron, angles 86 to 94°]", "N": "6 V at 1.99 Å [NV₆ octahedron, angles 85 to 95°]"}, "lowest_mixture_of_other_formulas": [{"formula": "V2N", "space_group": "P-31m", "share_of_atoms": 0.375, "formation_energy_eV_per_atom": -1.094, "structure_is_from": "the Materials Project"}, {"formula": "V6C5", "space_group": "P3_112", "share_of_atoms": 0.275, "formation_energy_eV_per_atom": -0.662, "structure_is_from": "the Materials Project"}, {"formula": "VAu3", "space_group": "P4/mmm", "share_of_atoms": 0.2, "formation_energy_eV_per_atom": -0.134, "structure_is_from": "Alexandria"}, {"formula": "VAu2", "space_group": "Immm", "share_of_atoms": 0.15, "formation_energy_eV_per_atom": -0.168, "structure_is_from": "the Materials Project"}], "energy_above_that_mixture_meV_per_atom": 49}, "structure": {"cell": {"a": 2.939, "c": 13.193}, "sites": [["V", "2d", "1/3", "2/3", 0.0807], ["V", "2d", "1/3", "2/3", 0.4214], ["Au", "2d", "1/3", "2/3", 0.7491], ["C", "1a", 0, 0, 0], ["N", "1b", 0, 0, 0.5]], "relaxed_in": "r²SCAN", "before_relaxation": {"source": "a calculated one from the Open Quantum Materials Database", "space_group": "P-3m1", "cell": {"a": 2.949, "c": 13.249}, "sites": [["V", "2d", "1/3", "2/3", 0.0805], ["V", "2d", "1/3", "2/3", 0.4222], ["Au", "2d", "1/3", "2/3", 0.7493], ["C", "1a", 0, 0, 0], ["N", "1b", 0, 0, 0.5]]}}, "notes_on_the_results": {"notes": ["Through its 3 C, V1 shares edges with 3 V, and corners with 9 V (V–C–V 94 to 180°). Through its 3 N, V2 shares edges with 3 V, and corners with 9 V (V–N–V 95 to 180°). That count leaves out Au.", "DFT often gives a metal weak moments that the real one lacks, so this one's may not be real."]}, "run_times": {"relaxation_and_ground_state": ["The learned potential PET-OMat, first guess at the structure, which DFT may not use (8 atoms): 10 s on 4 vCPUs (AMD EPYC).", "Our DFT code, r²SCAN single point, 12 runs (8 atoms): from 7 s (432 k-points, light settings) to 41 s (972 k-points, spin-polarised) on 4 vCPUs (AMD EPYC), summing to 3.2 min.", "Our DFT code, r²SCAN single point, 4 runs (16 atoms, spin-polarised, light settings): from 10 s (225 k-points) to 32 s (216 k-points) on 16 vCPUs (AMD EPYC), summing to 95 s.", "Our DFT code, r²SCAN relaxation, 2 runs (8 atoms, 441 k-points, 5 steps): 13 to 17 s each on 4 vCPUs (AMD EPYC).", "Our DFT code, r²SCAN relaxation (8 atoms, 441 k-points, spin-polarised, 5 steps): 15 s on 16 vCPUs (AMD EPYC).", "Our DFT code, r²SCAN single point with band energies (8 atoms, 972 k-points, bands at 259 k-points, spin-polarised): 26 s on 16 vCPUs (AMD EPYC).", "Our DFT code, r²SCAN single point with density of states (8 atoms, 225 k-points, 1,800-point k-mesh for the density of states, spin-polarised): 16 s on 16 vCPUs (AMD EPYC).", "Our DFT code, r²SCAN+SOC single point with density of states (8 atoms, 225 k-points, 1,800-point k-mesh for the density of states): 40 s on 16 vCPUs (AMD EPYC).", "Together these used 67 vCPU-minutes."]}}